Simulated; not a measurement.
{"formula": "Ba2GeO4", "space_group": "P2_1/c", "property": "point defect", "of": {"defect": "Fe on Ge's site"}, "method": {"name": "HSE06 supercell at one k-point, with the atoms held where r²SCAN left them after a search in PBEsol, and corrected for its size", "program": "VASP 6.6.1, with our DFT code for the band gap and the permittivities, and pydefect 0.10.1 for the correction", "known_error": "Twelve levels of V to Ni in five semiconductors, none an oxide or halide, lay 0.2 eV too near the valence band on average and up to 0.75."}, "notes": ["Charges from +2 to −4 were calculated, in a supercell of 56 atoms whose images lie 9.7 Å apart. There, at one mean-value k-point, away from Γ, VASP relaxed 38 defect structures with PBEsol, and then, with r²SCAN, the best at each charge that the defect held. A relaxation stops, often at its first step in the second functional, once it is predicted to gain under 4 meV more in the first or 8 meV in the second, and that gain is counted. One that runs out of steps may have up to 50 meV left. The size correction (after Kumagai and Oba) uses a static permittivity of 13 to 21 by axis.", "Only the nearest neighbours are listed, so longer bonds may be left out.", "The remaining notes are on the crystal's structure and ground state.", "The gap in r²SCAN is typically 20 to 30% too narrow, by our tests."], "caution": "Some of these results are doubtful; see the notes after them.", "values": {"host_band_gap_eV": 5.83, "stable_charges": null, "transition_levels": [{"charges": "+2/+1", "above_valence_band_eV": 0.64, "below_conduction_band_eV": 5.18}, {"charges": "+1/0", "above_valence_band_eV": 1.43, "below_conduction_band_eV": 4.39}, {"charges": "0/-1", "above_valence_band_eV": 2.21, "below_conduction_band_eV": 3.61}, {"charges": "-1/-2", "above_valence_band_eV": 5.1, "below_conduction_band_eV": 0.72}, {"charges": "-2/-3", "above_valence_band_eV": null, "below_conduction_band_eV": null}]}, "structure": {"cell": {"a": 6.01, "b": 7.61, "c": 11.832, "beta": 118.13}, "sites": [["Ba", "4e", 0.0355, -0.0012, 0.3028], ["Ba", "4e", 0.3192, 0.658, 0.5793], ["Ge", "4e", 0.336, 0.2209, 0.5805], ["O", "4e", 0.1459, 0.1805, 0.1399], ["O", "4e", 0.231, 0.1826, 0.9269], ["O", "4e", 0.299, 0.5074, 0.073], ["O", "4e", 0.3457, 0.7222, 0.3249]], "relaxed_in": "r²SCAN", "starting_structure": "a calculated one from the Alexandria database"}, "ground_state": {"method": "r²SCAN", "program": "our DFT code", "energy_above_hull_meV_per_atom": 0, "magnetic_order": "none"}, "notes_on_the_results": {"notes": ["VASP then ran HSE06 on six of the defect's structures and on the perfect cell, with the atoms held. Those are the states that were stable in r²SCAN or might become so, with any other spin that lay lowest in PBEsol but that neither of the two could hold, and the hybrid hasn't tested any other charge. The valence-band top is the perfect cell's highest level, moved by r²SCAN's step from its k-point to the true top, and the gap of 5.8 eV is HSE06's by our DFT code.", "The study in r²SCAN has these doubts. At a charge of −3, but for the move of the conduction-band bottom to HSE06's, electrons are bound hardly more deeply than in the perfect crystal, if at all, and may lie on the host. So that charge isn't counted. Whether a charge more negative than −2 is stable isn't known, since that turns on an energy that this method can't give. The hybrid ran only on its structures, so a level beside a charge of −3 isn't settled here either.", "As the Fermi level rises through the gap, the defect's charge seems to go from +2 to +1, then 0, then −1, then −2, then −3. (+2/+1) lies 0.64 eV above the valence-band top and 5.18 eV below the conduction-band bottom. (+1/0) lies 1.43 eV above the valence-band top and 4.39 eV below the conduction-band bottom. (0/−1) lies 2.21 eV above the valence-band top and 3.61 eV below the conduction-band bottom. (−1/−2) lies 5.10 eV above the valence-band top and 0.72 eV below the conduction-band bottom. (−2/−3) isn't settled, and came out 5.76 eV above the valence-band top and 0.07 eV below the conduction-band bottom.", "Counting from the valence-band top, the study from r²SCAN's energies, in the same gap, has (+2/+1) at 1.19 eV; (+1/0) at 1.98 eV; (0/−1) at 2.81 eV; (−1/−2) at 5.31 eV; (−2/−3) at 5.64 eV. Not all of that study's levels are settled.", "At a charge of −2, with four unpaired electrons and 91% of the atoms' spin on one Fe, it has 4 O at 1.86 to 2.09 Å, where Ge had 4 O at 1.75 to 1.78 Å. At a charge of −3, with five unpaired electrons and 78% of the atoms' spin on one Fe, it has 4 O at 1.85 to 2.11 Å, where Ge had 4 O at 1.75 to 1.78 Å. At a charge of −1, with five unpaired electrons and 83% of the atoms' spin on one Fe, it has 4 O at 1.84 to 1.89 Å, where Ge had 4 O at 1.75 to 1.78 Å. At a charge of 0, with four unpaired electrons and 85% of the atoms' spin on one Fe, it has 4 O at 1.76 to 1.80 Å, where Ge had 4 O at 1.75 to 1.78 Å. At a charge of +1, with three unpaired electrons and 87% of the atoms' spin on one Fe, it has 4 O at 1.70 to 1.73 Å, where Ge had 4 O at 1.75 to 1.78 Å.", "Where Fe has a partly filled d or f shell, its levels are less sure, since its structures and spins come from semilocal functionals, and a hybrid too can misplace such a shell. That near the conduction-band bottom, and at so high a charge, (−2/−3) may not lie in the gap at all, given the error of the correction for the cell's size.", "In the study in r²SCAN, the last electron at a charge of −2 is bound hardly more deeply, if at all, than one that traps itself in the perfect crystal, which gains 0.62 eV with its self-interaction avoided. So it may belong or pass to the host, and that charge may not be stable. HSE06 often makes so wide a gap too narrow, by a few tenths of an eV or, in the widest, by over 2 eV, so levels may lie further from one edge or both than is given, and one just inside the true gap may be missed."]}, "run_times": {"this_property": ["Our DFT code, r²SCAN single point (28 atoms, 24 k-points): 15 s on 4 vCPUs (AMD EPYC).", "Our DFT code, HSE06 single point with band energies (28 atoms, 12 k-points, bands at 1 k-point): 2.2 min on 16 vCPUs (AMD EPYC).", "Our DFT code, r²SCAN single point with band energies (28 atoms, 40 k-points, bands at 4 k-points): 11 s on 16 vCPUs (AMD EPYC).", "Our DFT code, r²SCAN DFPT Γ-point phonons, permittivity and Born charges with their ground state (28 atoms, 24 k-points, further k-points of its own for the field's response): 2.0 min on 16 vCPUs (AMD EPYC).", "pydefect, finite-size charge corrections, 44 runs: 1 to 3 s each on 4 vCPUs, summing to 88 s.", "Its runs, timed or not, include those on the perfect crystal, and the semilocal search for the defect's structures."]}}